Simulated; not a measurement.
{"formula": "Sc2MoFe5B2", "space_group": "P4/mbm", "property": "altermagnetism and spin splitting", "method": {"name": "r²SCAN", "program": "dft", "known_error": "Its classing of a given order agreed with a second analysis for all 137 antiferromagnets in our tests, so it is as sure as the calculated order and structure."}, "notes": ["The remaining notes are on the crystal's structure and ground state.", "r²SCAN puts the magnetic metals Cr, Fe and Co too low in energy beside many of their compounds, so one that has been made can seem unstable, most of all where that element is among its competing phases.", "r²SCAN can give a metal moments that are too large, or that the real one lacks, and can choose the wrong order."], "values": {"is_altermagnet": false, "largest_spin_moment_within_a_sphere_μB": 2.32, "best_other_order_less_best_altermagnet_meV_per_magnetic_atom": -55}, "structure": {"cell": {"a": 9.087, "c": 2.975}, "sites": [["Sc", "4g", 0.1744, 0.6744, 0], ["Mo", "2a", 0, 0, 0], ["Fe", "2c", 0, 0.5, 0.5], ["Fe", "8j", 0.0659, 0.2208, 0.5], ["B", "4g", 0.3812, 0.8812, 0]], "relaxed_in": "r²SCAN", "starting_structure": "a calculated one from the Alexandria database"}, "ground_state": {"method": "r²SCAN", "program": "dft", "energy_above_hull_meV_per_atom": 206, "magnetic_order": "antiferromagnetic"}, "notes_on_the_results": {"notes": ["In the calculated order, spins are parallel out to 2.74 Å, and opposed in half of the Fe2–Fe2 pairs at 2.97 Å and in all of the Fe1–Fe1 pairs at 2.97 Å. An element's sites are numbered as they come in the structure. The real crystal's pattern can be another.", "It isn't an altermagnet, since a translation takes one spin's atoms to the other's, which makes the two spins' bands the same at every k-point. Of the orders that were searched, the best altermagnet lies 55 meV per Fe higher. That compares the best order of each sort on the structure and k-points of the search's rougher runs, and so leaves out what each gains by relaxing."]}}